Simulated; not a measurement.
{"formula": "Si3CCl8", "space_group": "P-1", "property": "electric field gradients and quadrupole couplings", "method": {"name": "r²SCAN+rVV10", "program": "dft", "known_error": "In our tests on 74 crystals, 83 quadrupole couplings of various elements lay typically 10% from the measured ones, and within 25% four times in five, though small ones can be far off."}, "notes": ["The gradients are for atoms at rest. Vzz is the tensor's principal value of largest size. A coupling is the size of eQVzz/h, for the isotope's tabulated quadrupole moment Q (Stone, IAEA, INDC(NDS)-0833, 2021). A site's number counts its element's sites in the structure's order.", "The remaining notes are on the crystal's structure and ground state.", "In a crystal of molecules, the gap in r²SCAN+rVV10 was typically 35 to 45% narrower than by G₀W₀ in our tests."], "structure": {"cell": {"a": 8.43, "b": 8.869, "c": 9.011, "alpha": 95.1, "beta": 115.94, "gamma": 102.05}, "sites": [["Si", "2i", 0.017, 0.2145, 0.282], ["Si", "2i", 0.1105, 0.9302, 0.1021], ["Si", "2i", 0.3076, 0.2946, 0.1609], ["C", "2i", 0.0901, 0.1419, 0.122], ["Cl", "2i", 0.0932, 0.8141, 0.2803], ["Cl", "2i", 0.0999, 0.6062, 0.7779], ["Cl", "2i", 0.168, 0.9528, 0.6924], ["Cl", "2i", 0.2355, 0.2924, 0.5163], ["Cl", "2i", 0.2855, 0.5168, 0.1999], ["Cl", "2i", 0.3524, 0.9194, 0.1099], ["Cl", "2i", 0.3716, 0.2846, 0.9686], ["Cl", "2i", 0.4702, 0.7246, 0.6332]], "relaxed_in": "r²SCAN+rVV10", "starting_structure": "a calculated one from the Materials Project"}, "values": {"sites": {"Si1": {"Vzz_1e21_V_per_m2": -2.65, "asymmetry": 0.1}, "Si2": {"Vzz_1e21_V_per_m2": 2.54, "asymmetry": 0.45}, "Si3": {"Vzz_1e21_V_per_m2": -2.73, "asymmetry": 0.18}, "C": {"Vzz_1e21_V_per_m2": -0.28, "asymmetry": 0.37}, "Cl1": {"Vzz_1e21_V_per_m2": 20.5, "asymmetry": 0.14, "Vzz_axis": "towards a neighbouring Si", "isotope": "35Cl", "quadrupole_coupling_size_MHz": 40.5, "highest_NQR_line_MHz": 20.3}, "Cl2": {"Vzz_1e21_V_per_m2": 21.4, "asymmetry": 0.09, "Vzz_axis": "towards a neighbouring Si", "isotope": "35Cl", "quadrupole_coupling_size_MHz": 42.2, "highest_NQR_line_MHz": 21.1}, "Cl3": {"Vzz_1e21_V_per_m2": 20.8, "asymmetry": 0.06, "Vzz_axis": "towards a neighbouring Si", "isotope": "35Cl", "quadrupole_coupling_size_MHz": 41.2, "highest_NQR_line_MHz": 20.6}, "Cl4": {"Vzz_1e21_V_per_m2": 20.4, "asymmetry": 0.04, "Vzz_axis": "towards a neighbouring Si", "isotope": "35Cl", "quadrupole_coupling_size_MHz": 40.2, "highest_NQR_line_MHz": 20.1}, "Cl5": {"Vzz_1e21_V_per_m2": 20.2, "asymmetry": 0.04, "Vzz_axis": "towards a neighbouring Si", "isotope": "35Cl", "quadrupole_coupling_size_MHz": 40.0, "highest_NQR_line_MHz": 20.0}, "Cl6": {"Vzz_1e21_V_per_m2": 20.4, "asymmetry": 0.02, "Vzz_axis": "towards a neighbouring Si", "isotope": "35Cl", "quadrupole_coupling_size_MHz": 40.3, "highest_NQR_line_MHz": 20.1}, "Cl7": {"Vzz_1e21_V_per_m2": 20.9, "asymmetry": 0.02, "Vzz_axis": "towards a neighbouring Si", "isotope": "35Cl", "quadrupole_coupling_size_MHz": 41.3, "highest_NQR_line_MHz": 20.6}, "Cl8": {"Vzz_1e21_V_per_m2": 21.3, "asymmetry": 0.08, "Vzz_axis": "towards a neighbouring Si", "isotope": "35Cl", "quadrupole_coupling_size_MHz": 42.1, "highest_NQR_line_MHz": 21.1}}}, "ground_state": {"method": "r²SCAN+rVV10", "program": "dft", "energy_above_hull_meV_per_atom": 59, "magnetic_order": "none"}, "notes_on_the_results": {"notes": ["By Löwdin's projections, Cl2's p orbital along the axis of Vzz holds 1.54 electrons, and the two across it 1.91 each on average; Cl7's p orbital along the axis of Vzz holds 1.54 electrons, and the two across it 1.90 each on average; Cl8's p orbital along the axis of Vzz holds 1.54 electrons, and the two across it 1.90 each on average. These counts move charge from anions to cations, so they compare only between sites with like neighbours, and to about 0.03 electron. In our tests such counts followed large changes of a gradient, but not always those of about 10%."]}, "run_times": {"this_property": ["r²SCAN+rVV10 single point with electric field gradients (24 atoms, 80 k-points): 12 s on 16 vCPUs (AMD EPYC).", "r²SCAN+rVV10 single point (24 atoms, 80 k-points): 62 s on 16 vCPUs (Intel Xeon).", "Together these used 20 vCPU-minutes."]}}